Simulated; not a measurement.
{"material": "amorphous Zn₇₆Sn₁₈Ga₆ oxide", "family": "amorphous oxide semiconductors", "design": {"base": "Zn", "second": "Ga", "second_percent": 6, "third": "Sn", "third_percent": 18, "fourth": null, "fourth_percent": 0}, "nominal_atomic_percent": {"Ga": 2.71, "O": 54.75, "Sn": 8.14, "Zn": 34.39}, "method": "One cell of this glass, which learned potentials quenched from the melt and DFT then relaxed. One cell's values scatter about the glass's. Springs kept the hot anions from pairing. So fast a quench leaves more disorder than a real glass has, and the composition may really crystallise or unmix. VASP then calculated the cells in r²SCAN+rVV10 at one k-point, without spin. A cell counts as relaxed if no force is over 0.15 eV/Å. A learned potential proposes how the ions follow a strain or a field, and directions in which it slides are pinned. That can leave one cell's modulus a fifth too high. The moduli are Voigt's averages, an upper bound. Neighbours are counted within 1.32 times the cation's usual distance to its three nearest anions, and their means are over the cations. The mean bond length averages each kind of bond's median. The formation energy is from the elements' crystals and molecules, whose runs had their own cutoff and k-meshes, with no correction. The electrons' responses are plain r²SCAN's. ε∞ is from our DFT code, by perturbation theory on a 3×3×3 mesh, with the cells as VASP had relaxed them. The ions' part of κ is VASP's, with Born charges from a finite field at one k-point. The spectrum is VASP's, of independent electrons on a 3×3×3 mesh, with the empty bands raised by HSE06's shift. Tauc's line is fitted where α is 30,000 to 200,000 per cm, and no gap is given where it ends well below the cells' lowest transitions. The index is at 633 nm, from our DFT code's ε∞, with that spectrum's dispersion.", "check_against_measurements": {"summary": "Against measurements on dense films and bulk glasses of oxides and oxynitrides, this method's mean error, and its root-mean-square error in a change, were: density 1% low and 5% (45 cases); Young's modulus 18% low and 21% (29 cases); index 1% high and 3% (34 cases); dielectric constant κ 3% low and 37% (76 cases); Tauc gap 13% low and 23% (31 cases, and 1 with no value). Over amorphous materials of all sorts, they were 1% high and 2% for 50 bond lengths, and 1% high and 13% for 53 coordination numbers. No formation energy or thermal conductivity was compared. Those cases had ε∞ from VASP's finite field at one k-point, so the index and κ with our DFT code's ε∞ haven't been compared with measurements.", "properties": {"density": {"bar": "met", "least_change_taken_as_resolved": "12%"}, "Young's modulus": {"bar": "missed, with an error in a change of 21% (23% among films), against a bar of 11% and 64% for predicting no change", "least_change_taken_as_resolved": "26%"}, "refractive index": {"bar": "missed, with an error in a change of 4.1% among films, against a bar of 3.5% and 19% for predicting no change", "least_change_taken_as_resolved": "7%"}, "dielectric constant κ": {"bar": "missed, with an error in a change of 37% (45% among films), against a bar of 15% and 90% for predicting no change", "least_change_taken_as_resolved": "57%"}, "mean bond length": {"bar": "missed, with an error in a change of 2.7% among films, against a bar of 2% and 22% for predicting no change", "least_change_taken_as_resolved": "4%"}, "mean coordination number": {"bar": "missed, with an error in a change of 13% (15% among films), against a bar of 10% and 69% for predicting no change", "least_change_taken_as_resolved": "17%"}}}, "atoms_in_the_cell": {"Ga": 2, "O": 53, "Sn": 8, "Zn": 34}, "density_g_per_cm3": 5.637, "youngs_modulus_gpa": 79.858, "mean_coordination": 4.364, "mean_bond_length_angstrom": 1.994, "formation_energy_ev_per_atom": -1.583, "static_dielectric_constant": 11.927, "refractive_index": 2.103, "bulk_modulus_gpa": 78.508, "shear_modulus_gpa": 30.011, "electronic_dielectric_constant": 4.141, "hse06_gap_between_levels_at_gamma_ev": 2.116, "failures": [], "structure_from_the_learned_potential": {"cubic_cell_side_angstrom": 10.746, "positions_angstrom": {"Ga": [[7.288, 7.847, 8.139], [3.867, 7.872, 1.292]], "O": [[6.928, 6.057, 2.102], [9.953, 4.53, 3.08], [5.796, 3.735, 4.566], [8.21, 10.484, 1.447], [2.457, 5.146, 8.493], [2.525, 5.35, 5.549], [10.734, 6.992, 5.334], [0.624, 6.841, 10.197], [7.482, 3.327, 1.45], [9.934, 1.548, 7.732], [0.581, 3.129, 9.366], [9.034, 4.121, 6.104], [6.394, 8.797, 6.618], [1.824, 1.097, 0.199], [8.337, 1.725, 4.195], [4.262, 3.569, 1.832], [4.8, 6.815, 5.215], [3.727, 9.813, 6.032], [9.255, 9.493, 4.288], [4.857, 4.595, 7.451], [1.608, 4.076, 1.086], [2.372, 7.852, 7.444], [3.55, 2.175, 6.209], [3.369, 6.274, 0.023], [4.188, 6.523, 2.559], [6.978, 9.433, 9.096], [7.891, 6.678, 4.663], [1.606, 7.172, 2.896], [10.496, 5.653, 7.725], [9.692, 1.944, 1.304], [3.09, 1.349, 3.581], [3.614, 9.443, 2.47], [6.575, 8.819, 3.463], [9.601, 7.529, 2.332], [3.033, 8.907, 10.649], [4.954, 7.438, 8.561], [0.278, 1.999, 3.945], [9.043, 7.96, 7.386], [1.171, 9.772, 4.85], [6.078, 5.225, 10.32], [6.745, 1.48, 6.925], [4.074, 3.174, 9.72], [1.772, 0.139, 7.972], [4.756, 0.2, 8.791], [1.154, 3.23, 6.468], [7.201, 6.027, 7.236], [5.592, 8.504, 0.765], [8.654, 3.706, 8.933], [8.078, 6.961, 9.72], [5.882, 1.085, 2.639], [0.625, 9.51, 1.988], [10.095, 10.49, 10.022], [7.283, 1.505, 9.948]], "Sn": [[9.052, 6.219, 6.225], [3.014, 3.948, 6.887], [7.77, 1.568, 2.275], [0.187, 8.307, 3.811], [4.422, 8.058, 6.71], [0.607, 1.075, 9.241], [10.32, 3.581, 7.638], [4.369, 5.232, 9.323]], "Zn": [[10.069, 0.453, 4.399], [5.488, 9.989, 2.386], [6.825, 2.374, 5.31], [7.476, 5.17, 8.972], [4.964, 9.249, 9.784], [7.631, 8.684, 5.127], [1.93, 2.083, 4.912], [2.331, 7.591, 9.42], [1.237, 4.867, 10.079], [8.136, 10.462, 10.175], [8.247, 8.879, 2.495], [8.086, 1.847, 8.169], [3.042, 10.272, 4.167], [3.56, 0.685, 7.375], [0.209, 3.223, 2.116], [8.667, 5.831, 2.898], [3.081, 5.137, 1.714], [9.643, 3.321, 4.478], [2.976, 2.636, 0.542], [5.948, 6.958, 3.537], [9.903, 7.196, 9.017], [6.306, 10.531, 7.559], [0.512, 7.567, 1.207], [8.605, 2.948, 10.686], [4.637, 2.482, 3.449], [2.327, 10.277, 1.199], [5.951, 4.443, 1.517], [5.902, 5.187, 5.877], [1.612, 9.508, 6.685], [5.435, 1.88, 9.596], [10.304, 0.104, 1.204], [6.822, 7.028, 0.434], [1.31, 6.364, 6.664], [2.989, 6.42, 4.093]]}}, "structure_relaxed_by_dft": {"cubic_cell_side_angstrom": 10.701, "positions_angstrom": {"Ga": [[7.256, 7.82, 8.108], [3.845, 7.83, 1.291]], "O": [[6.908, 6.041, 2.093], [9.957, 4.52, 3.098], [5.781, 3.746, 4.501], [8.18, 10.426, 1.455], [2.443, 5.145, 8.427], [2.499, 5.26, 5.497], [10.7, 6.954, 5.31], [0.625, 6.822, 10.138], [7.496, 3.354, 1.491], [9.877, 1.518, 7.696], [0.595, 3.104, 9.317], [8.972, 4.088, 6.085], [6.348, 8.767, 6.594], [1.805, 1.091, 0.206], [8.29, 1.686, 4.202], [4.245, 3.539, 1.792], [4.751, 6.787, 5.196], [3.7, 9.782, 6.0], [9.203, 9.44, 4.274], [4.856, 4.586, 7.398], [1.592, 4.064, 1.072], [2.359, 7.82, 7.396], [3.584, 2.155, 6.138], [3.348, 6.256, 0.021], [4.187, 6.47, 2.549], [6.934, 9.405, 9.062], [7.844, 6.638, 4.643], [1.612, 7.142, 2.881], [10.446, 5.62, 7.689], [9.666, 1.929, 1.299], [3.055, 1.344, 3.515], [3.6, 9.389, 2.474], [6.527, 8.787, 3.464], [9.564, 7.483, 2.308], [3.011, 8.886, 10.603], [4.923, 7.394, 8.532], [0.268, 1.983, 3.921], [9.01, 7.951, 7.336], [1.141, 9.763, 4.822], [6.051, 5.209, 10.282], [6.672, 1.516, 6.93], [4.033, 3.177, 9.625], [1.769, 0.136, 7.946], [4.721, 0.218, 8.767], [1.17, 3.155, 6.472], [7.178, 6.009, 7.217], [5.573, 8.485, 0.77], [8.632, 3.686, 8.911], [8.061, 6.945, 9.684], [5.85, 1.096, 2.601], [0.629, 9.462, 1.994], [10.053, 10.405, 9.982], [7.247, 1.51, 9.954]], "Sn": [[9.019, 6.189, 6.194], [3.024, 3.903, 6.865], [7.745, 1.562, 2.27], [0.179, 8.27, 3.791], [4.389, 8.029, 6.684], [0.594, 1.055, 9.21], [10.273, 3.549, 7.602], [4.358, 5.245, 9.26]], "Zn": [[10.036, 0.433, 4.423], [5.473, 9.956, 2.353], [6.783, 2.385, 5.3], [7.456, 5.143, 8.951], [4.923, 9.238, 9.76], [7.594, 8.659, 5.115], [1.921, 2.071, 4.888], [2.321, 7.58, 9.368], [1.228, 4.857, 10.021], [8.096, 10.404, 10.152], [8.192, 8.811, 2.485], [8.041, 1.83, 8.165], [3.029, 10.235, 4.147], [3.543, 0.696, 7.341], [0.241, 3.191, 2.134], [8.636, 5.773, 2.864], [3.066, 5.107, 1.706], [9.571, 3.284, 4.459], [2.958, 2.627, 0.514], [5.922, 6.924, 3.531], [9.875, 7.203, 8.967], [6.267, 10.501, 7.526], [0.521, 7.533, 1.189], [8.597, 2.96, 10.666], [4.605, 2.475, 3.425], [2.326, 10.249, 1.22], [5.929, 4.423, 1.513], [5.905, 5.178, 5.831], [1.592, 9.48, 6.646], [5.419, 1.899, 9.547], [10.263, 0.091, 1.211], [6.803, 7.012, 0.435], [1.32, 6.308, 6.635], [2.979, 6.379, 4.078]]}}, "run_times": ["r²SCAN response to a field in our DFT code, 4 runs (97 to 102 atoms): 27 to 32 s each on one H100."]}